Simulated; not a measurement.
{"formula": "La3Hf2O4N3", "space_group": "Imm2", "property": "relaxed structure and formation energy", "method": {"name": "r²SCAN", "program": "dft", "known_error": "On oxides and halides in our tests, it missed measured formation enthalpies by 0.07 eV per atom and volumes by 1% on average. Its competing phases and elements may have used any of our builds. Put on one zero, their energies agreed within 0.13 meV per atom in nine of ten, but about one magnetic run in fifty ended in another state."}, "notes": ["A learned potential took the relaxation's first steps, and DFT finished it. No distortion of lower symmetry was looked for, except any that an order of spins or orbitals brings, so the crystal may be unstable against one.", "The values with spin–orbit coupling rest on a further run, with no atom moved. All the others leave it out.", "The hull is built from a list of measured and predicted phases of these elements, in the same method. Most of those were relaxed by a learned potential and then loosely by DFT, which in a few left the potential's cell as it was.", "In our tests the cohesive energies of 22 transition metals missed by 0.4 eV per atom on average, and a compound carries its elements' errors in proportion.", "A label such as La1 counts that element's sites, in the structure's order.", "Our list of phases has no other structure of this formula, so none was compared.", "The gap in r²SCAN is typically 20 to 30% too narrow, by our tests."], "values": {"formation_energy_eV_per_atom": -2.812, "energy_above_hull_meV_per_atom": 80, "cohesive_energy_eV_per_atom": 7.0, "band_gap_eV": 2.15, "gap_is_direct": true, "least_direct_gap_eV": 2.15, "density_g_per_cm3": 8.04, "volume_Å3_per_atom": 15.14, "magnetic_order": "none", "formation_energy_with_spin_orbit_eV_per_atom": -2.811, "band_gap_with_spin_orbit_eV": 2.14, "least_direct_gap_with_spin_orbit_eV": 2.14, "dimensions_of_bonding": 3, "is_polar": true, "nearest_neighbours_Å": {"Hf–O": 2.03, "Hf–N": 2.1, "La–O": 2.29, "La–N": 2.48}, "neighbours": {"La1": "8 N (4 at 2.48 to 2.58 and 4 at 3.43 to 3.52 Å), 4 O at 3.25 Å and 4 Hf at 3.36 Å [LaN₈O₄ cuboctahedron]", "La2": "7 O (3 at 2.29 to 2.56 and 4 at 2.98 to 3.01 Å) and 2 N at 2.56 and 2.71 Å", "Hf": "3 O (1 at 2.03, 1 at 2.11 and 1 at 2.25 Å) and 3 N (1 at 2.10 and 2 at 2.13 Å) [HfO₃N₃ octahedron, uneven bonds, angles 81 to 107°]", "O1": "1 Hf at 2.25 Å and 5 La (1 at 2.29, 2 at 2.98 and 2 at 3.01 Å)", "O2": "2 Hf at 2.03 and 2.11 Å (162° apart) and 4 La (2 at 2.56 and 2 at 3.25 Å)", "N1": "2 Hf at 2.10 Å (165° apart) and 4 La (2 at 2.48 and 2 at 3.52 Å)", "N2": "2 Hf at 2.13 Å (171° apart) and 4 La (3 at 2.56 to 2.71 and 1 at 3.43 Å)"}, "shortest_distances_of_other_pairs_Å": {"La–La": 3.86}, "lowest_mixture_of_other_formulas": [{"formula": "La2O3", "space_group": "P-3m1", "share_of_atoms": 0.458, "formation_energy_eV_per_atom": -3.683, "structure_is_from": "the Materials Project"}, {"formula": "LaHf3N5", "space_group": "Cmcm", "share_of_atoms": 0.45, "formation_energy_eV_per_atom": -1.892, "structure_is_from": "our own calculations"}, {"formula": "La2Hf2O7", "space_group": "Fd-3m", "share_of_atoms": 0.092, "formation_energy_eV_per_atom": -3.848, "structure_is_from": "the Materials Project"}], "energy_above_that_mixture_meV_per_atom": 80}, "structure": {"cell": {"a": 4.254, "b": 20.898, "c": 4.086}, "sites": [["La", "2a", 0, 0, 0], ["La", "4d", 0, 0.1832, 0.1291], ["Hf", "4d", 0, 0.4004, 0.1183], ["O", "4d", 0, 0.2928, 0.1237], ["O", "4d", 0, 0.3851, 0.6286], ["N", "2b", 0, 0.5, 0.1859], ["N", "4d", 0, 0.1034, 0.6531]], "relaxed_in": "r²SCAN", "before_relaxation": {"source": "a calculated one from the Alexandria database", "space_group": "Imm2", "cell": {"a": 4.275, "b": 20.906, "c": 4.113}, "sites": [["La", "2a", 0, 0, 0], ["La", "4d", 0, 0.1831, 0.1391], ["Hf", "4d", 0, 0.3998, 0.1282], ["O", "4d", 0, 0.2923, 0.1342], ["O", "4d", 0, 0.3844, 0.639], ["N", "2b", 0, 0.5, 0.1976], ["N", "4d", 0, 0.1036, 0.6647]]}}, "notes_on_the_results": {"notes": ["Through its 4 O and 8 N, La1 shares faces with 6 La and 8 Hf, and corners with 12 La. Through its 7 O and 2 N, La2 shares faces with 5 La and 4 Hf, edges with 4 La, and corners with 8 La and 1 Hf. Through its 3 O and 3 N, Hf shares faces with 8 La, and corners with 1 La and 5 Hf (Hf–O/N–Hf 162 to 171°).", "The formation energy is relative to double hcp La, hcp Hf, O₂ molecules and N₂ molecules.", "No moments survive from a start with parallel spins.", "The band gap is direct, at Γ."]}, "run_times": {"relaxation_and_ground_state": ["The learned potential PET-MAD, first guess at the structure, which DFT may not use (12 atoms): 14 s on 4 vCPUs (AMD EPYC).", "r²SCAN single point, 3 runs (12 atoms): from 9 s (35 k-points) to 27 s (64 k-points, spin-polarised) on 4 vCPUs (AMD EPYC), summing to 56 s.", "r²SCAN relaxation (12 atoms, 64 k-points, 8 steps): 36 s on 4 vCPUs (AMD EPYC).", "r²SCAN single point with band energies, 4 runs (12 atoms, 64 k-points): from 11 s (bands at 16 k-points) to 27 s (bands at 71 k-points) on 4 vCPUs (AMD EPYC), summing to 62 s.", "r²SCAN+SOC single point with band energies (12 atoms, 35 k-points, bands at 9 k-points): 13 s on 16 vCPUs (AMD EPYC).", "Together these used 15 vCPU-minutes."]}}